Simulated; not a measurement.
{"formula": "RbKPdSe2", "space_group": "Imm2", "property": "effective masses", "method": {"name": "r²SCAN+rVV10 without spin–orbit coupling or phonons, as the bare bands' conductivity masses, averaged over each edge's carriers at 300 K", "program": "The DFT code and BoltzTraP2 26.3.1", "known_error": "In our tests against HSE06 with spin–orbit coupling, r²SCAN's mean masses were 8% off for the electrons of 12 semiconductors and 13% off for the holes of nine, which were mostly too light."}, "notes": ["A carrier's mass is the harmonic mean over directions.", "The distance to the next band is the least at one k-point, among the states within 0.1 eV of the edge.", "Coordinates of k are in the reciprocal axes of the conventional cell."], "caution": "Some of these results are doubtful; see the notes after them.", "values": {"electron_mass_mₑ": 0.65, "electron_masses_by_direction_mₑ": {"along a": 0.38, "along b": 0.52, "along c": 12}, "electron_density_of_states_mass_mₑ": 2.6, "effective_density_of_conduction_states_at_300_K_per_cm3": 1e+20, "conduction_bottom_at": "near k = (0.27, 0.5, 0)", "distance_to_the_next_conduction_band_eV": 2.71, "hole_mass_mₑ": 1.6, "hole_masses_by_direction_mₑ": {"along a": 0.74, "along b": 2.3, "along c": 27}, "hole_density_of_states_mass_mₑ": 6.3, "effective_density_of_valence_states_at_300_K_per_cm3": 4e+20, "valence_top_at": "near k = (0.47, 0, 0)", "distance_to_the_next_valence_band_eV": 0.18}, "structure": {"cell": {"a": 3.771, "b": 7.494, "c": 9.815}, "sites": [["Rb", "2a", 0, 0, 0], ["K", "2a", 0, 0, 0.3913], ["Pd", "2b", 0, 0.5, 0.1937], ["Se", "4d", 0, 0.2181, 0.6938]], "relaxed_in": "r²SCAN+rVV10", "starting_structure": "a calculated one from the Open Quantum Materials Database"}, "ground_state": {"method": "r²SCAN+rVV10", "program": "dft", "energy_above_hull_meV_per_atom": 6, "magnetic_order": "none"}, "notes_on_the_results": {"notes": ["HSE06 puts the valence top at Γ, so the holes' masses may differ from these.", "The remaining notes are on the crystal's structure and ground state.", "At its size, the gap in r²SCAN+rVV10 is typically 20 to 40% too narrow, by our tests, and can be under half the real one."]}, "run_times": {"this_property": ["r²SCAN+rVV10 single point with band energies, 2 runs (5 atoms, 72 k-points): 5 s (bands at 1 k-point) and 21 s (bands at 78 k-points) on 4 vCPUs.", "r²SCAN+rVV10 single point with band energies, 4 runs (5 atoms, 72 k-points): from 7 s (bands at 256 k-points) to 11 s (bands at 320 k-points) on 16 vCPUs (AMD EPYC), summing to 37 s.", "BoltzTraP2, band interpolation and Boltzmann transport (5 atoms, 3 bands, 570 irreducible k-points): 6 s on 4 vCPUs (Intel Xeon).", "Together these used 12 vCPU-minutes."]}}